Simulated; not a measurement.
{"formula": "Pr2Nb2O7Cl2", "space_group": "C2/m", "property": "effective masses", "method": {"name": "r²SCAN without spin–orbit coupling or phonons, as the bare bands' conductivity masses, averaged over each edge's carriers at 300 K", "program": "Our DFT code and BoltzTraP2 26.3.1"}, "notes": ["A carrier's mass is the harmonic mean over directions.", "The distance to the next band is the least at one k-point, among the states within 0.1 eV of the edge.", "Real 4f levels, which are left out, can lie within the gap, and then take the place of a band edge.", "Values are capped at 50 mₑ. A heavier mass is only rough, and the interpolation's noise can make it far too light.", "Coordinates of k are in the reciprocal axes of the conventional cell.", "The remaining notes are on the crystal's structure and ground state.", "Pr is calculated as trivalent, with its 4f electrons held in the core, so their moment and levels are left out. Its PAW file is pslibrary's, regenerated with an added f projector that was set by agreement with VASP.", "Pr's filled 4f level can really lie above the anions' bands, and narrow the gap greatly.", "The gap in r²SCAN is usually too narrow, unless a real 4f level lies inside it."], "caution": "Some of these results are doubtful; see the notes after them.", "structure": {"cell": {"a": 15.377, "b": 3.937, "c": 6.986, "beta": 113.48}, "sites": [["Pr", "4i", 0.31, 0, 0.3353], ["Nb", "4i", 0.0336, 0, 0.2939], ["O", "2a", 0, 0, 0], ["O", "4i", 0.0802, 0, 0.6551], ["O", "4i", 0.173, 0, 0.43], ["O", "4i", 0.4563, 0, 0.6644], ["Cl", "4i", 0.3223, 0, 0.9319]], "relaxed_in": "r²SCAN", "starting_structure": "a calculated one from the Open Quantum Materials Database"}, "values": {"electron_mass_mₑ": 3.9, "electron_masses_by_direction_mₑ": {"along b": 1.9, "along c": 4.0, "normal to the bc plane": "over 50"}, "electron_density_of_states_mass_mₑ": 5.9, "effective_density_of_conduction_states_at_300_K_per_cm3": 3.6e+20, "conduction_bottom_at": "zone-boundary point k = (1, 0, 0)", "distance_to_the_next_conduction_band_eV": 0.23, "hole_mass_mₑ": 2.7, "hole_masses_by_direction_mₑ": {"along b": 1.2, "at 11° from a": 4.5, "at 11° from the normal to the ab plane": 17}, "hole_density_of_states_mass_mₑ": 5.4, "effective_density_of_valence_states_at_300_K_per_cm3": 3.1e+20, "valence_top_at": "near k = (0, 0.48, 0)", "distance_to_the_next_valence_band_eV": 0.15}, "ground_state": {"method": "r²SCAN", "program": "our DFT code", "energy_above_hull_meV_per_atom": 0, "magnetic_order_without_4f_moments": "none"}, "notes_on_the_results": {"notes": ["Electrons, whose edge lies at the zone-boundary point k = (1, 0, 0): 1.94 mₑ along b, 4.05 along c and 190 normal to the bc plane, with a harmonic mean of 3.92. Their density-of-states mass, with all bands and valleys, is 5.86 mₑ. At the edge's own wavevector, the next band lies 0.32 eV higher. Among the states within 0.1 eV of the edge, that vertical distance falls to about 0.23 eV.", "HSE06 puts the valence top at zone-boundary point k = (1, 0, −0.5), so the holes' masses may differ from these."], "on_the_method": {"known_error": "We have no test on bands as narrow as its electrons', whose masses depend strongly on the functional, and whose real carriers often hop as small polarons."}}, "run_times": {"this_property": ["Our DFT code, r²SCAN single point with band energies, 5 runs (13 atoms, 48 k-points): from 5 s (bands at 86 k-points) to 8 s (bands at 306 k-points) on 16 vCPUs (AMD EPYC), summing to 34 s.", "Our DFT code, r²SCAN single point with band energies (13 atoms, 48 k-points, bands at 2 k-points): 4 s on 4 vCPUs (AMD EPYC).", "BoltzTraP2, band interpolation and Boltzmann transport (13 atoms, 6 bands, 627 irreducible k-points): 10 s on 4 vCPUs (AMD EPYC).", "Together these used 10 vCPU-minutes."]}}